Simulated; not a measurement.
{"film": "amorphous InGaZnO₄ (cooled at 3 K/ps)", "defect": "one H in an oxygen vacancy", "method": "Plane-wave PAW DFT in VASP 6.6.1, with the potentials In_d, Ga_d_GW, Zn, O and H, at 450 eV, in a periodic amorphous cell of about 72 metal atoms, made self-consistent at the one k-point (¼, ¼, ¼). Each run begins with a rough one in PBEsol, which in a charged cell gives a BRMIX warning, as it starts from neutral atoms. Every run is a single point at a structure that r²SCAN relaxed in our DFT code, in a cell that a learned potential had quenched. A defect's structure is a minimum from a search about one site. It needn't be the lowest there, nor its charge the stable one. The cell has one defect for about 100 O, and a uniform background cancels any charge. Its O are matched to the perfect film's by the least movement, which also names any vacant site, and a distance from the defect is from the nearest of that site and its H. r²SCAN and LAK are meta-GGAs, and HSE06 is a screened hybrid. A quadrupole coupling, as NMR sees it, is C_Q = eQV_zz/h, where V_zz is the largest principal value in size of the electric field gradient at the nucleus, with the atoms at rest and no spin. η is that tensor's asymmetry, from 0 to 1, and near 1 the sign of C_Q means little. Q is 2.85783 for ²H, −25.58 for ¹⁷O, 772 for ¹¹⁵In, 107 for ⁷¹Ga and 122 for ⁶⁷Zn, in mb (Pyykkö, Mol. Phys. 116, 1328, 2018), the last good to 8%. The cores are frozen, so their polarisation is left out. The atoms described are any H, any hydroxyl's O, the nearest metal to any H on metal and, where electrons are trapped, the nearby metal or pair of metals whose spheres gain most s electrons in r²SCAN. Beside an H, those must also match the metals that hold the electrons in our DFT code. If that leaves no O or no metal, the most changed one is added, which is that within 4 Å whose 1s level the defect moves most, up or down. In, Ga and Zn count as bonded to O within 2.65, 2.35 and 2.5 Å, and to H within 2.45, 2.2 and 2.25, and H to O within 1.3.", "film's_making": "The film is modelled by 8 cubic, periodic and stoichiometric cells of 168 atoms, with no surface and no hydrogen of their own. A learned potential cooled each from a melt, at 3 K/ps from 1,900 to 700 K, at no pressure. r²SCAN relaxed the cells to zero pressure, though a cube keeps a shear stress of about 1 GPa, and aged them: it put a vacancy (neutral, and +2) or a proton at each O, or a hydride beside each metal atom, relaxed, undid that and relaxed again, and kept any form that was over 0.04 eV lower with no O–O or metal–metal bond. A wider search can still find lower ones. A sputtered or ALD film isn't made so, and its structure may differ.", "known_errors": "Against PySCF's r²SCAN with all electrons in 11 small molecules, the gradients at In, Ga and Zn were on average 10 to 12% too small with the usual potentials, and 2 to 4% with semicore ones, which free the next s and p shells. With either they were about 4% too small at O, and 3% too large at H. In four cells of amorphous InGaZnO₄, semicore potentials raised In's by 10%, Ga's by 9% and Zn's by 4%. No value here is corrected for that. In five defects' cells with the usual potentials, a cutoff of 600 eV or four k-points moved an element's in r²SCAN by under 1% on average. No larger cell was tried, and no second code has repeated a film.", "lab_check": "Against seven measured couplings of Zn, Ga and O in crystalline oxides and hydroxides, r²SCAN's median miss was 20%, which misses our bar of 15%, LAK's 20% and HSE06's 18%. r²SCAN's were 20 to 26% too small at three Ga, 43% at the one Zn, and up to 17% too large at three O. With semicore potentials, which we tried afterwards, its median miss was 18%. We found none at In or H, or in a film.", "series": "Quadrupole couplings: single H atoms in oxygen vacancies in amorphous InGaZnO₄ (cooled at 3 K/ps)", "cell": {"name": "cell 2, site 154", "atoms_with_no_defect": "In24 Ga24 Zn24 O96", "side_Å": 12.95, "film's_density_g/cm³": 5.88}, "charge": "−1", "hydrogen_is": "H on metal", "metals_about_the_vacant_site_in_the_perfect_film": "InGa2", "atoms_within_4_Å_of_the_defect_or_described_below,_by_their_numbers_in_this_cell,_xyz_in_Å": "the vacant site: 0.94 0.81 -0.22; H 167: 0.00 0.00 0.00; Ga 42: 0.39 -1.33 -0.64; Ga 31: 0.46 1.88 -1.28; In 16: 2.04 1.37 0.85; In 4: -1.98 1.29 0.69; O 153: -1.42 1.61 -1.33; O 112: -1.11 0.35 2.29; O 93: -0.10 -2.46 0.76; O 74: -0.77 -1.55 -2.03; O 85: 2.08 -0.74 1.68; O 99: 0.89 1.23 -3.06; O 146: 2.17 -1.85 -1.00; O 105: -3.05 -0.48 -0.08; O 150: 4.00 0.96 0.23; In 8: -0.66 -1.72 2.62; In 10: -2.49 -0.22 -2.04; O 131: 2.44 3.52 0.73; O 141: 1.42 1.53 2.98; O 91: 0.39 3.84 -1.49; Ga 30: 2.78 1.38 -3.27; In 2: 4.15 -0.70 -1.01; O 94: 3.19 2.88 -2.30; O 164: -1.45 3.56 0.80; Zn 64: 2.74 -2.44 0.98; Ga 33: -0.34 1.36 3.65; Ga 34: 1.36 4.71 -0.12", "about_this_form": ["A wider search in r²SCAN has since found a lower form at this site and charge.", "Its H is bonded as at charge +1, and metals nearby trap the two further electrons. Except in Ga-rich films with no In, such forms nearly always lie over their site's form at +1 in HSE06, even with the Fermi level at the conduction edge."], "nuclei": [{"nucleus": "²H of atom 167", "is": "an H on metal", "neighbours_(and_how_many_O_each_metal_has)": "Ga at 1.53 Å (3 O); nearest O at 2.53 and 2.57 Å", "C_Q_MHz": {"r²SCAN": 0.089, "LAK": 0.093, "HSE06": 0.09}, "η": {"r²SCAN": 0.03, "LAK": 0.02, "HSE06": 0.03}}, {"nucleus": "¹⁷O of atom 93", "is": "the most changed O within 4 Å", "neighbours_(and_how_many_O_each_metal_has)": "Ga at 1.82 Å (4 O), Ga at 1.87 Å (3 O), In at 2.08 Å (5 O)", "from_the_defect_Å": 2.58, "in_the_perfect_film": "Ga at 1.85 Å (4 O), Ga at 1.87 Å (4 O), In at 2.10 Å (5 O)", "moved_from_there_Å": 0.33, "in_the_perfect_film_in_r²SCAN": {"C_Q_MHz": 6.06, "η": 0.05}, "C_Q_MHz": {"r²SCAN": 5.18, "LAK": 4.87, "HSE06": 5.38}, "η": {"r²SCAN": 0.49, "LAK": 0.49, "HSE06": 0.49}}, {"nucleus": "⁷¹Ga of atom 42", "is": "the nearest metal to an H on metal", "neighbours": "O at 1.82, 1.87 and 1.88 Å; H at 1.53 Å; nearest metal Ga at 3.02 Å", "from_the_defect_Å": 1.53, "in_the_perfect_film": "O at 1.82, 1.86, 1.86 and 1.87 Å; nearest metal Zn at 3.05 Å", "moved_from_there_Å": 0.42, "in_the_perfect_film_in_r²SCAN": {"C_Q_MHz": 12.5, "η": 0.57}, "C_Q_MHz": {"r²SCAN": 18.6, "LAK": 18.6, "HSE06": 19.2}, "η": {"r²SCAN": 0.87, "LAK": 0.86, "HSE06": 0.86}}, {"nucleus": "⁷¹Ga of atom 31", "is": "a metal with a share of the trapped electrons", "neighbours": "O at 1.90, 1.94 and 1.97 Å; nearest metal In at 2.71 Å", "from_the_defect_Å": 1.58, "in_the_perfect_film": "O at 1.84, 1.85, 1.86 and 1.87 Å; nearest metal Zn at 2.95 Å", "moved_from_there_Å": 0.35, "s_electrons_gained_in_r²SCAN": 0.12, "in_the_perfect_film_in_r²SCAN": {"C_Q_MHz": 10.3, "η": 0.22}, "C_Q_MHz": {"r²SCAN": -22.0, "LAK": -24.1, "HSE06": -23.0}, "η": {"r²SCAN": 0.06, "LAK": 0.06, "HSE06": 0.07}}, {"nucleus": "¹¹⁵In of atom 16", "is": "a metal with a share of the trapped electrons", "neighbours": "O at 2.10, 2.19, 2.22 and 2.27 Å; nearest metal Ga at 2.71 Å", "from_the_defect_Å": 1.64, "in_the_perfect_film": "O at 2.06, 2.13, 2.16, 2.16, 2.20 and 2.45 Å; nearest metal Ga at 3.18 Å", "moved_from_there_Å": 0.59, "s_electrons_gained_in_r²SCAN": 0.11, "in_the_perfect_film_in_r²SCAN": {"C_Q_MHz": 225, "η": 0.76}, "C_Q_MHz": {"r²SCAN": -138, "LAK": -151, "HSE06": -152}, "η": {"r²SCAN": 0.77, "LAK": 0.67, "HSE06": 0.69}}], "other_atoms_within_4_Å": {"columns": "the atom (and its neighbours), its distance from the defect in Å, C_Q in MHz in the perfect film in r²SCAN, the same here in r²SCAN, LAK and HSE06, and η here in r²SCAN", "rows": ["In 4 (5 O) 2.46 -183 -192 -191 -201 0.93", "O 153 (In2GaZn) 2.53 2.74 2.84 2.69 3.00 0.47", "O 112 (In2Ga) 2.57 5.97 5.60 5.21 5.85 0.16", "O 74 (In2Ga) 2.66 4.74 3.92 3.58 4.12 0.58", "O 85 (InGaZn) 2.71 4.94 4.31 4.03 4.49 0.26", "O 99 (Ga3) 2.87 6.36 5.91 5.46 6.13 0.45", "O 146 (InGaZn2) 3.02 3.20 3.50 3.32 3.59 0.68", "O 105 (In3) 3.09 5.25 5.24 4.77 5.55 0.51", "O 150 (In3) 3.10 4.45 4.80 4.36 5.12 0.43", "In 8 (5 O) 3.20 147 140 139 149 0.92", "In 10 (6 O) 3.23 -232 -259 -256 -272 0.86", "O 131 (In2Ga) 3.25 5.30 4.92 4.53 5.13 0.58", "O 141 (In2Ga2, was In2Ga) 3.32 -3.81 -2.80 -2.72 -2.91 0.43", "O 91 (Ga2Zn2) 3.33 -2.96 -1.85 -1.82 -1.96 0.54", "Ga 30 (4 O) 3.60 15.6 10.7 10.7 11.2 0.64", "In 2 (5 O) 3.63 237 -254 -250 -267 0.90", "O 94 (GaZn2) 3.70 4.91 5.05 4.86 5.15 0.30", "O 164 (InZn2) 3.78 1.54 1.73 1.70 1.74 0.42", "Zn 64 (4 O) 3.79 24.1 24.0 24.5 24.5 0.64", "Ga 33 (4 O) 3.91 33.3 26.1 26.2 26.8 0.28", "Ga 34 (4 O) 3.93 27.4 25.7 25.7 26.5 0.31"]}, "run_times": ["r²SCAN ground state, with core levels and field gradients, in VASP, 2 runs (168 atoms): 777 to 798 s each on 16 vCPUs (AMD EPYC, Intel Xeon).", "LAK ground state, with core levels and field gradients, in VASP (168 atoms): 4,570 s on 16 vCPUs (AMD EPYC).", "HSE06 ground state, with core levels and field gradients, in VASP (168 atoms): 5,018 s on 16 vCPUs (Intel Xeon)."]}